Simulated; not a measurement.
{"formula": "AgAuSe4", "space_group": "P2_1/m", "property": "optical response and colour of a metal", "method": {"name": "r²SCAN+rVV10", "program": "dft", "known_error": "In our tests on 21 metals, its reflectance near 633 nm missed the measured one by 4 percentage points in the median, but by 19 to 28 in copper, TiN and AuAl₂, and in an earlier test by 38 in VN."}, "notes": ["The spectrum is that of independent particles, without local fields or spin–orbit coupling. The free electrons' damping isn't calculated, but taken as 0.1 eV. The transitions between bands are smeared by 0.1 eV, and their lifetimes, which would smooth peaks and dips, are left out.", "A reflectance is a flat surface's at normal incidence, and the colour is that of its mirror reflection in daylight. They and ε are means over polarisations. The film is free-standing and has that mean ε, and the sunlight is AM1.5G. The sphere is far smaller than the wavelength, and a value for a range is a mean over photon energy.", "The remaining notes are on the crystal's structure and ground state.", "The ground state's two gaps alone don't show whether spin–orbit coupling has inverted the bands.", "r²SCAN+rVV10 puts Cu's and Ag's filled d levels too high, so such a compound's gap is typically 0.6 to 1.1 eV too narrow, and can close."], "caution": "Some of these results are doubtful; see the notes after them.", "values": {"unscreened_plasma_energy_of_free_electrons_eV": null, "polarisation_of_plasmon_and_onset": "none, as they are those of the mean ε", "lowest_plasmon_eV": null, "interband_onset_eV": 0.87, "reflectance_percent": {"450 nm": 48, "550 nm": 47, "633 nm": 44, "650 nm": 44}, "permittivity_at_633_nm": {"ε1": 14, "ε2": 14}, "interband_ε2": {"0.5 eV": 0.0, "0.75 eV": 0.24, "1 eV": 2.3, "1.25 eV": 8.6, "1.5 eV": 15, "2 eV": 14, "3 eV": 15, "5 eV": 6.7}, "colour_CIELAB": {"L*": 74, "a*": -2, "b*": -1, "C*": 2}, "sunlight_absorbed_by_an_opaque_piece_percent": 55, "daylight_through_a_10_nm_film_percent": 25, "width_of_hyperbolic_range_eV": 0.0, "absorption_of_a_small_sphere_in_water_um2_per_um3": {"400 to 700 nm": 12, "700 to 1350 nm": 2.2}, "mean_interband_ε2_from_800_to_2500_nm": 5.0}, "structure": {"cell": {"a": 4.312, "b": 7.682, "c": 8.458, "beta": 93.61}, "sites": [["Ag", "2e", 0.4818, 0.25, 0.6525], ["Au", "2a", 0, 0, 0], ["Se", "2e", 0.3473, 0.25, 0.9485], ["Se", "2e", 0.403, 0.25, 0.3466], ["Se", "4f", 0.0609, 0.007, 0.2954]], "relaxed_in": "r²SCAN+rVV10", "starting_structure": "a calculated one, made by putting other elements into a structure from the Materials Project or the Crystallography Open Database and relaxing it with the learned potential PET-OMat"}, "ground_state": {"method": "r²SCAN+rVV10", "program": "dft", "energy_above_hull_meV_per_atom": 0, "magnetic_order": "none"}, "notes_on_the_results": {"notes": ["In this method it is a semimetal, whose few free carriers depend on how the Fermi level is smeared. Their plasma energy comes out about 0.1 eV, which is too rough to count as a value, and the plasmon gets none either.", "Up to 8 eV, the mean ε₂ of the transitions between bands has local peaks of 17 at 1.6 eV, 18 at 2.3 eV and 7.7 at 5.4 eV. It first reaches 1 at 0.87 eV.", "At 633 nm, depending on the polarisation, the reflectance runs from 39 to 47%, a contrast of 8 points.", "The absorption of a small sphere of it in water has no strong, clear peak between 0.5 and 5 eV, but rises to 44 μm² per μm³ by 5 eV. The sphere's plasmon needs ε₁ near −3.5 and a small ε₂.", "From 5.35 eV to 7.85 eV, ε₁ is negative for one polarisation and positive for another, and that is the widest of several such stretches. But to count as hyperbolic it has to be larger in size than ε₂ in both, and no such range is 0.05 eV wide. Within that stretch it comes nearest at 6.65 eV, where ε is −1.2 + 5.7i along b and 1.2 + 6.0i at 30° from a."]}, "run_times": {"this_property": ["r²SCAN+rVV10 single point with independent-particle optics (12 atoms, 224 k-points, 112-point k-mesh for the optics, 181 bands, k·p interpolation between the k-points): 50 s on 16 vCPUs (AMD EPYC)."]}}